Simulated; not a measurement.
{"formula": "Y3C", "space_group": "Immm", "property": "Raman spectrum", "method": {"name": "harmonic modes at Γ, from force constants by displacements in r²SCAN+rVV10", "program": "The DFT code, with our own scripts for the modes and their symmetries", "known_error": "In our tests on 8 metals, half of 23 measured Raman lines were met within 2.1%, but three were 13 to 15% off."}, "notes": ["The lines' areas aren't calculated.", "Scattering by magnons is left out.", "The k-points can move a metal's low modes far: in our tests a denser mesh raised one by half in one metal, and made a large imaginary one real in another.", "The remaining notes are on the crystal's structure and ground state.", "r²SCAN+rVV10 can give a metal moments that are too large, or that the real one lacks, and can choose the wrong order."], "caution": "Some of these results are doubtful; see the notes after them.", "structure": {"cell": {"a": 3.63, "b": 5.02, "c": 11.316}, "sites": [["Y", "2a", 0, 0, 0], ["Y", "4i", 0, 0, 0.3515], ["C", "2d", 0.5, 0, 0.5]], "relaxed_in": "r²SCAN+rVV10", "starting_structure": "a calculated one from the Alexandria database"}, "values": {"lines_allowed_by_symmetry": 3, "strongest_line_cm-1": null, "strongest_line_percent_of_area": null, "strongest_line_efficiency_1e-9_per_cm_per_sr": null, "total_efficiency_1e-9_per_cm_per_sr": null, "lines": [{"frequency_cm-1": 130, "symmetry": "B2g", "kinetic_energy_and_motion": "Y 100%"}, {"frequency_cm-1": 133, "symmetry": "B3g", "kinetic_energy_and_motion": "Y 100%"}, {"frequency_cm-1": 199, "symmetry": "Ag", "kinetic_energy_and_motion": "Y 100%"}], "optical_modes_by_where_symmetry_allows_them": {"Raman": "Ag + B2g + B3g", "infrared": "2B1u + 2B2u + 2B3u"}}, "ground_state": {"method": "r²SCAN+rVV10", "program": "dft", "energy_above_hull_meV_per_atom": 51, "magnetic_order": "antiferromagnetic"}, "notes_on_the_results": {"notes": ["In r²SCAN+rVV10 the crystal has no gap, so any laser would be in resonance.", "A separate calculation of its harmonic spectrum, by frozen waves, found no imaginary mode at its own wavevectors."]}, "run_times": {"this_property": ["r²SCAN+rVV10 finite-difference Γ-point phonons with their ground state (8 atoms, 420 k-points, spin-polarised): 12 min on 16 vCPUs (Intel Xeon)."]}}